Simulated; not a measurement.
{"formula": "Mg3NF3", "space_group": "Pm-3m", "property": "lattice thermal conductivity", "of": {"temperature_K": 600}, "method": {"name": "the phonons' Boltzmann equation with three-phonon, four-phonon and isotope scattering, and wave-like tunnelling between branches, on forces from r²SCAN", "program": "The DFT code, phono3py 4.13 and FourPhonon 1.3, with our own scripts for the force constants", "known_error": "In our test of r²SCAN near 300 K on 7 crystals with such strongly damped phonons, it was typically a factor of 1.4 from the measured value, and mostly too low."}, "notes": ["The conductivity is a mean over directions, for the perfect lattice as it is at 0 K, whether or not that survives to this temperature.", "The force constants were fitted to the forces in 70 randomly displaced supercells, with Born charges found by perturbation theory with r²SCAN.", "The strongest bonds set the cubic forces' share, which says little of a loosely held atom.", "The carriers' medians are weighted by the heat that each mode carries, and that of the free path needn't be the product of the other two. These medians follow whichever modes still carry the heat, so more scattering can raise them.", "Branches are counted from the lowest at each wavevector.", "The phonons' mesh has 1,331 wavevectors, and a listed mode's share of the heat is that of all its equivalent wavevectors together. The modes nearest Γ also stand for the longer waves that the mesh misses, so their shares, and those of the lowest frequencies, depend on the mesh. The four-phonon rates are sampled at random, so the lifetime and share of a mode that is scattered mostly that way can be far off.", "Tunnelling between branches is in the conductivity, and is left out of the shares of the heat and of the medians.", "The grains' walls are taken to scatter every phonon.", "Wavevectors q are in the reciprocal axes of the conventional cell.", "The remaining notes are on the crystal's structure and ground state.", "The gap in r²SCAN is typically 20 to 30% too narrow, by our tests."], "caution": "Some of these results are doubtful; see the notes after them.", "values": {"conductivity_W_per_m_K": 8.6, "isotopically_pure_conductivity_W_per_m_K": 8.7, "conductivity_in_100_nm_grains_W_per_m_K": 6.2, "frequency_below_which_heat_is_carried_in_100_nm_grains_cm-1": {"50%": 163, "90%": 369}, "percent_of_heat_by_the_lowest_three_branches_in_100_nm_grains": 59, "lattice_thermal_diffusivity_mm2_per_s": 2.4, "isochoric_heat_capacity_MJ_per_m3_K": 3.66, "heat_carriers": {"median_free_path_nm": 15, "median_speed_km_per_s": 4.7, "median_lifetime_ps": 2.9, "percent_of_heat_capacity_that_carries_half_the_heat": 0.8}, "frequency_below_which_heat_is_carried_cm-1": {"50%": 112, "90%": 292}, "percent_of_heat_by_frequency_cm-1": {"0 to 50": 19, "50 to 100": 25, "100 to 150": 17, "150 to 200": 12, "200 to 250": 12, "250 to 300": 6, "300 to 350": 1, "350 to 400": 3, "over 400": 5}, "percent_of_heat_by_branch": {"1": 18, "2": 39, "3": 14, "4": 3, "5": 3, "6": 4, "7 to 21": 18}, "modes_that_carry_the_most_heat": [{"branch": 2, "at": "q = (1/11, 0, 0)", "equivalent_wavevectors": 6, "frequency_cm-1": 39, "speed_km_per_s": 5.2, "lifetime_ps": 60, "percent_of_heat": 9.7}, {"branch": 1, "at": "q = (1/11, 0, 0)", "equivalent_wavevectors": 6, "frequency_cm-1": 39, "speed_km_per_s": 5.2, "lifetime_ps": 60, "percent_of_heat": 9.7}, {"branch": 2, "at": "q = (1/11, 1/11, 0)", "equivalent_wavevectors": 12, "frequency_cm-1": 55, "speed_km_per_s": 5.3, "lifetime_ps": 30, "percent_of_heat": 8.7}, {"branch": 2, "at": "q = (2/11, 1/11, 0)", "equivalent_wavevectors": 24, "frequency_cm-1": 85, "speed_km_per_s": 4.9, "lifetime_ps": 14, "percent_of_heat": 5.3}, {"branch": 3, "at": "q = (1/11, 1/11, 0)", "equivalent_wavevectors": 12, "frequency_cm-1": 86, "speed_km_per_s": 7.8, "lifetime_ps": 4.2, "percent_of_heat": 2.6}, {"branch": 3, "at": "q = (1/11, 1/11, 1/11)", "equivalent_wavevectors": 8, "frequency_cm-1": 106, "speed_km_per_s": 7.7, "lifetime_ps": 5.4, "percent_of_heat": 2.0}, {"branch": 2, "at": "q = (3/11, 1/11, 0)", "equivalent_wavevectors": 24, "frequency_cm-1": 113, "speed_km_per_s": 4.2, "lifetime_ps": 6.5, "percent_of_heat": 1.6}, {"branch": 3, "at": "q = (2/11, 1/11, 1/11)", "equivalent_wavevectors": 24, "frequency_cm-1": 140, "speed_km_per_s": 6.2, "lifetime_ps": 2.7, "percent_of_heat": 1.6}], "heat_capacity_weighted_anharmonic_linewidth_percent_of_frequency": 5.1, "that_linewidth_without_four_phonon_scattering_percent": 1.9, "cubic_forces_at_classical_thermal_displacements_percent_of_harmonic": 19, "four_phonon_percent_of_heat_carrying_phonons_scattering": 24, "tunnelling_percent_of_conductivity": 10}, "structure": {"cell": {"a": 4.205}, "sites": [["Mg", "3c", 0, 0.5, 0.5], ["N", "1b", 0.5, 0.5, 0.5], ["F", "3d", 0.5, 0, 0]], "relaxed_in": "r²SCAN", "starting_structure": "a measured one from the Crystallography Open Database"}, "ground_state": {"method": "r²SCAN", "program": "dft", "energy_above_hull_meV_per_atom": 0, "magnetic_order": "none"}, "notes_on_the_results": {"notes": ["The conductivity would be 45% higher without four-phonon scattering, and unchanged in the relaxation-time approximation.", "Our own correction for the longest sound waves, which phono3py's mesh samples poorly, gives 13% of the conductivity.", "Tunnelling isn't calculated again for the mean values without four-phonon scattering, with one isotope of each element and in grains, but is held at 0.85 W/(m K).", "By the fitted force constants, the lowest optical mode at Γ is 200 cm⁻¹, with 86% of its kinetic energy on F and 10% on Mg; and the lowest mode of the waves that double the cell, at M, is 131 cm⁻¹, with 69% of its kinetic energy on F and 31% on Mg.", "At 600 K its phonons are strongly damped. Heat then also shifts their frequencies, which is left out, and can change the value by a third or more.", "A separate calculation of its harmonic spectrum, by frozen waves, found no imaginary mode at its own wavevectors."]}, "run_times": {"this_property": ["Drawing of randomly displaced supercells: 1 s on 4 vCPUs (AMD EPYC).", "r²SCAN single point, 74 runs: from 5 s (21 atoms, 9 k-points) to 24 s (35 atoms, 18 k-points) on 4 vCPUs (AMD EPYC), summing to 11 min.", "r²SCAN DFPT permittivity and Born charges with their ground state (7 atoms, 128 k-points, further k-points of its own for the field's response): 8 s on 4 vCPUs (AMD EPYC).", "phono3py and FourPhonon, phonon Boltzmann transport with three-phonon scattering and randomly sampled four-phonon processes, after a fit of force constants to given forces (7 atoms, 1,331 three-phonon q-points): 53 s on 16 vCPUs (Intel Xeon).", "Together these used 59 vCPU-minutes."]}}